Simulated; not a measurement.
{"material": "amorphous ZrO₂", "defect": "Ir in place of Zr", "method": "These results are calculated by density functional theory, in the hybrid HSE06 unless a key names another functional. The film is modelled by 6 periodic cells, with no surface, which were chosen from 12 for a low energy and a wide gap. First the learned potential PET-MAD-S 1.6 quenched them from the melt at about 70 K/ps, with springs to keep hot anions from pairing. r²SCAN then aged each by keeping whichever of over 100 local disturbances lowered it, and r²SCAN+rVV10 relaxed it to zero stress. Plain r²SCAN then relaxed its atoms once more. Each site is a random Zr atom of a cell. The film only relaxes about the defect, and isn't melted or annealed with it, so an impurity that was there during growth may be bonded otherwise. Our plane-wave PAW DFT code relaxed each charge at fixed volume and spin, first in r²SCAN (500 eV) from distorted starts and from the neighbouring charges' structures, and then in HSE06 (450 eV) from the best of those, at Γ. Spin–orbit coupling and zero-point motion are left out. Charged cells have Kumagai and Oba's correction, and vertical levels that of Gake et al., both in our own code, with the film's dielectric constants from perturbation theory in r²SCAN, at Γ in one to three of its cells.", "known_error": "In our tests, mostly on vacancies, H and main-group guests in oxides and nitrides, a site's thermodynamic level in HSE06 moved by 0.05 eV in VASP at the same structures (root mean square), by 0.2 in a cell four times as large, and by 0.2 with 60% more starts, which moved a mean of six sites by 0.1. Most hardly moved, and a few by 1 eV or more. Those starts moved HSE06's vertical levels by 0.4 eV, and formation energies in both HSE06 and r²SCAN by 0.2, apart from two sites in Si₃N₄. Where we compared them, HSE06's gaps of such cells lay from about 1.5 eV under measured ones (SiO₂ and AlN) to about 1 over (Nb₂O₅), so whether a level near an edge is in a real film's gap isn't settled.", "check_against_measurements": "In HSE06, eleven vertical levels in amorphous oxides were 0.9 eV from measured absorption, photoemission and detrapping energies (root mean square), which misses our bar of 0.6, though an absorption also has the attraction that these leave out. The error in a change was 1.2 eV, against 2.1 for predicting none. HSE06's thermodynamic levels in two silicate glasses failed against redox potentials in melts: under 80% of pairs were in order, and changes were worse than predicting none. A melt compensates each charge and these cells don't, and the errors follow the defect's charge, by about 1 eV for each unit.", "definitions": "A level is the Fermi level at which two relaxed charges are equal in energy, whatever barrier lies between them. A vertical level keeps the atoms of its first charge, and has no attraction between electron and hole. Each method's edges are its own highest filled and lowest empty levels of the same cell with nothing added. They can be tail states, and they and the film's own traps can lie on the miscoordinated atoms that a fast quench leaves. U is the level at which a charge gains an electron less that at which it loses one. It is given only at sites where every carrier is on or beside the defect, and the spin on the Ir changes in both steps with no bond between anions made or broken, so its mean needn't be the difference of the mean levels. A carrier counts as spread if under about half of it lies in a sphere of 15 atoms' volume. So small a cell can't hold a shallow, hydrogen-like state. A state with no unpaired electron is spin-restricted. Each method has its own state of each charge, which is the lowest that it found, except that one with a spread carrier has to be 0.7 eV lower to count, and one with a carrier trapped elsewhere 0.5 eV. Charges that weren't tried can be lower, as the film itself can trap further carriers. A bond is any contact within 0.45 Å of the covalent radii's sum that no third atom bridges at over 80°. Formation energies have the Fermi level at the method's own valence edge, and exchange atoms with fcc Ir and ω-Zr. They leave out what the glass itself gained, where undoing the defect shows a gain. If the Ir held all the change, its formal valence would be the charge plus 4. An atom's spin or share is that in its Voronoi cell.", "charges_tried": ["+1", "0", "−1", "−2", "−3"], "site": "3 of 6", "place_angstrom": [7.32, 11.15, 6.26], "bonds_of_the_Zr_that_was_there_in_r2scan": "O at 2.07, O at 2.08, O at 2.11, O at 2.12, O at 2.25, O at 2.25, O at 2.29 Å", "the_host_cells_atoms_by_number_of_bonds_in_r2scan": {"O": {"2": 2, "3": 44, "4": 26}, "Zr": {"5": 1, "6": 14, "7": 17, "8": 4}}, "structure_before_relaxing_made_from_the_r2scan_host": {"lattice_angstrom": [[10.934, -0.122, 0.162], [-0.114, 11.28, 0.072], [0.161, 0.07, 10.862]], "positions_angstrom": {"O1": [3.13, 9.31, 3.2], "O2": [2.6, 5.38, 9.8], "O3": [5.47, 4.79, 5.38], "O4": [10.8, 6.61, 10.31], "O5": [4.55, 7.03, 3.26], "O6": [2.62, 10.76, 8.12], "O7": [4.6, 0.75, 9.43], "O8": [3.43, 4.46, 2.07], "O9": [6.38, 7.21, 7.99], "O10": [10.29, 1.44, 11.53], "O11": [7.09, 6.42, 3.68], "O12": [6.81, 1.28, 4.74], "O13": [9.45, -0.11, 6.65], "O14": [0.7, 9.49, 3.93], "O15": [7.52, 9.7, 7.96], "O16": [8.4, 7.69, 9.93], "O17": [2.09, 2.19, 8.44], "O18": [2.09, 0.56, 2.9], "O19": [9.95, 2.79, 7.47], "O20": [8.09, 10.7, 4.19], "O21": [4.83, 9.09, 8.9], "O22": [7.8, 10.85, 10.19], "O23": [1.36, 7.56, 6.01], "O24": [4.35, 2.72, 0.36], "O25": [3.5, 4.63, 7.32], "O26": [9.49, 7.07, 3.08], "O27": [10.01, 9.75, 10.71], "O28": [7.24, 2.45, 10.12], "O29": [2.85, 8.97, 0.73], "O30": [9.56, 6.37, 6.43], "O31": [8.59, 5.69, 1.14], "O32": [11.3, 3.45, 9.98], "O33": [6.01, 9.33, 2.89], "O34": [0.92, 5.54, 1.14], "O35": [10.4, 11.09, 2.65], "O36": [4.42, 11.37, 4.52], "O37": [10.81, 5.21, 4.39], "O38": [1.76, 3.09, 3.58], "O39": [4.76, 0.81, 1.92], "O40": [8.69, 3.93, 5.16], "O41": [4.44, 7.04, 6.27], "O42": [0.84, 10.7, 6.16], "O43": [-0.87, 3.77, 2.12], "O44": [10.79, 1.36, 4.8], "O45": [3.03, 5.32, 4.55], "O46": [4.48, 3.01, 3.83], "O47": [6.97, 3.86, 3.37], "O48": [7.43, 1.69, 7.17], "O49": [7.08, 4.29, 7.31], "O50": [3.61, 6.7, 0.73], "O51": [1.58, 7.08, 3.39], "O52": [0.49, 8.33, 1.2], "O53": [8.52, -2.15, 1.88], "O54": [2.6, 1.38, 5.91], "O55": [9.32, 8.7, 5.12], "O56": [7.27, 0.68, 1.59], "O57": [3.28, 9.25, 5.98], "O58": [-0.09, 0.63, 8.6], "O59": [2.0, -0.06, 10.96], "O60": [5.85, 5.12, 1.22], "O61": [8.75, 4.98, 9.45], "O62": [4.89, 2.57, 6.55], "O63": [2.16, 8.43, 9.18], "O64": [5.61, 5.13, 9.49], "O65": [1.75, 2.48, 11.95], "O66": [5.15, 10.12, 0.27], "O67": [11.18, 5.35, 8.0], "O68": [6.61, 9.12, 5.47], "O69": [5.36, 10.92, 7.0], "O70": [6.27, 7.72, 11.27], "O71": [10.48, 8.63, 8.12], "O72": [1.26, 3.57, 6.27], "Zr73": [6.75, 3.14, 5.47], "Zr74": [9.7, 6.71, 8.46], "Zr75": [10.09, 10.6, 4.74], "Zr76": [8.11, 3.04, 8.47], "Zr77": [9.52, 7.8, 0.93], "Zr78": [0.22, 1.96, 2.57], "Zr79": [1.01, 1.56, 10.16], "Zr80": [1.61, 5.07, 3.0], "Zr81": [6.15, 0.06, 3.25], "Zr82": [8.96, -0.27, 1.03], "Zr83": [0.53, 1.47, 6.7], "Zr84": [10.26, 4.59, 0.39], "Zr85": [1.49, 9.95, 1.99], "Zr86": [1.77, 4.26, 8.33], "Zr87": [3.31, 3.48, 5.48], "Zr88": [4.24, 4.82, 10.97], "Zr89": [5.41, 5.53, 7.36], "Zr90": [6.99, 5.89, -0.26], "Zr91": [7.69, 8.39, 3.82], "Zr92": [8.64, 5.02, 3.35], "Zr93": [4.13, 0.97, 7.46], "Zr94": [3.44, 10.21, 9.93], "Zr95": [5.26, 5.06, 3.3], "Zr96": [5.36, 8.72, 6.94], "Zr97": [4.59, 8.38, 1.72], "Zr98": [3.38, 2.28, 2.22], "Zr99": [1.96, 7.23, 10.82], "Zr100": [10.34, 4.45, 6.24], "Zr101": [2.62, 10.86, 4.73], "Zr102": [10.79, 7.36, 4.73], "Zr103": [9.37, 10.25, 8.75], "Zr104": [3.12, 7.51, 4.69], "Zr105": [1.57, 9.12, 7.35], "Zr106": [6.62, 9.15, 9.83], "Zr107": [5.93, 1.19, 10.98], "Ir108": [7.32, 11.15, 6.26]}}, "gap_in_hse06_ev": 5.15, "gap_in_r2scan_ev": 3.99, "levels": [{"charges": "+1/0", "above_valence_edge_in_hse06_ev": 1.96, "below_conduction_edge_in_hse06_ev": 3.19, "above_valence_edge_in_r2scan_ev": 1.33}, {"charges": "0/−1", "above_valence_edge_in_hse06_ev": 2.46, "below_conduction_edge_in_hse06_ev": 2.69, "above_valence_edge_in_r2scan_ev": 1.83}, {"charges": "−1/−2", "above_valence_edge_in_hse06_ev": 4.21, "below_conduction_edge_in_hse06_ev": 0.94, "above_valence_edge_in_r2scan_ev": 3.36}, {"charges": "−2/−3", "above_valence_edge_in_hse06_ev": 4.08, "below_conduction_edge_in_hse06_ev": 1.06, "above_valence_edge_in_r2scan_ev": 3.26}, {"charges": "−1/−3", "above_valence_edge_in_hse06_ev": 4.15, "below_conduction_edge_in_hse06_ev": 1.0, "above_valence_edge_in_r2scan_ev": 3.31}], "vertical_levels": [{"from_charge": "+1", "to_charge": "0", "above_valence_edge_in_hse06_ev": 2.94, "below_conduction_edge_in_hse06_ev": 2.21}, {"from_charge": "0", "to_charge": "+1", "above_valence_edge_in_hse06_ev": 0.92, "below_conduction_edge_in_hse06_ev": 4.22}, {"from_charge": "0", "to_charge": "−1", "above_valence_edge_in_hse06_ev": 3.39, "below_conduction_edge_in_hse06_ev": 1.76}, {"from_charge": "−1", "to_charge": "0", "above_valence_edge_in_hse06_ev": 1.53, "below_conduction_edge_in_hse06_ev": 3.61}, {"from_charge": "−2", "to_charge": "−1", "above_valence_edge_in_hse06_ev": 1.99, "below_conduction_edge_in_hse06_ev": 3.15}, {"from_charge": "−2", "to_charge": "−3", "above_valence_edge_in_hse06_ev": 4.49, "below_conduction_edge_in_hse06_ev": 0.66}, {"from_charge": "−3", "to_charge": "−2", "above_valence_edge_in_hse06_ev": 2.67, "below_conduction_edge_in_hse06_ev": 2.48}], "u_by_charge_in_hse06_ev": {"0": 0.5, "−1": 1.75, "−2": -0.13}, "states_in_hse06": [{"charge": "+1", "unpaired_electrons": 2, "carriers": "on or beside the defect", "lowest_of_the_charges_tried_at_fermi_levels": "below 1.96 eV", "formation_energy_in_r2scan_ev": 7.65, "correction_included_in_hse06_ev": 0.08, "bonds_of_the_added_Ir": "O at 1.88, O at 1.90, O at 1.94, O at 1.96, O at 2.06, O at 2.06 Å", "atoms_with_most_spin": [{"atom": "Ir108", "spin": 1.15}, {"atom": "O13", "spin": 0.29, "from_the_added_atom_angstrom": 1.9, "bonds": "Ir at 1.88, Zr at 2.16, Zr at 2.56, Zr at 2.79 Å"}, {"atom": "O69", "spin": 0.24, "from_the_added_atom_angstrom": 1.9, "bonds": "Ir at 1.90, Zr at 2.09, Zr at 2.29 Å"}], "unpaired_electrons_tried_in_either_method": [0, 2, 4], "starts": {"HSE06": 1, "r²SCAN": 13}, "largest_force_ev_per_angstrom": 0.017, "relaxed_positions_of_atoms_that_moved_over_0.15_angstrom": {"O9": [6.47, 7.21, 7.8], "O12": [7.03, 1.09, 4.94], "O13": [9.19, -0.19, 6.44], "O20": [8.26, 10.61, 3.51], "O35": [10.56, 11.06, 2.58], "O48": [7.42, 1.62, 7.33], "O53": [8.3, -2.38, 1.62], "O68": [6.75, 9.46, 5.48], "Zr82": [8.89, -0.35, 1.27], "Zr93": [4.01, 1.09, 7.57], "Zr103": [9.39, 10.25, 8.91], "Ir108": [7.2, 11.17, 6.54]}}, {"charge": "0", "unpaired_electrons": 1, "carriers": "on or beside the defect", "lowest_of_the_charges_tried_at_fermi_levels": "above 1.96 eV and below 2.46 eV", "formation_energy_in_r2scan_ev": 8.98, "bonds_of_the_added_Ir": "O at 1.94, O at 1.99, O at 2.01, O at 2.01, O at 2.02, O at 2.12 Å", "atoms_with_most_spin": [{"atom": "Ir108", "spin": 0.64}, {"atom": "O69", "spin": 0.13, "from_the_added_atom_angstrom": 1.9, "bonds": "Ir at 1.94, Zr at 2.04, Zr at 2.25 Å"}], "other_minima": [{"uncorrected_energy_over_this_in_hse06_ev": 0.05, "unpaired_electrons": 1}], "unpaired_electrons_tried_in_either_method": [1, 3, 5], "starts": {"HSE06": 2, "r²SCAN": 10}, "largest_force_ev_per_angstrom": 0.06, "relaxed_positions_of_atoms_that_moved_over_0.15_angstrom": {"O6": [2.77, 10.73, 8.08], "O9": [6.56, 7.12, 7.55], "O10": [9.92, 0.96, 10.55], "O12": [7.15, 1.1, 5.16], "O13": [9.43, -0.24, 6.55], "O14": [0.38, 9.48, 3.7], "O15": [7.63, 9.67, 8.15], "O16": [8.28, 7.46, 9.9], "O17": [2.23, 2.23, 8.52], "O20": [8.26, 10.61, 3.54], "O21": [5.0, 9.0, 8.9], "O22": [7.46, 10.97, 10.45], "O23": [1.32, 7.74, 5.96], "O27": [9.61, 9.64, 10.61], "O28": [7.09, 2.65, 10.26], "O35": [10.49, 11.34, 2.31], "O36": [4.53, 11.53, 4.63], "O42": [0.93, 10.72, 5.96], "O43": [-0.93, 3.65, 2.03], "O48": [7.98, 1.05, 8.1], "O49": [7.09, 3.93, 7.33], "O52": [0.41, 8.44, 1.08], "O53": [8.25, -2.35, 1.66], "O56": [7.28, 0.84, 1.76], "O58": [0.29, 0.44, 8.31], "O61": [8.8, 4.82, 9.58], "O65": [1.63, 2.35, 11.93], "O66": [5.04, 9.97, 0.35], "O68": [6.66, 9.49, 5.44], "O69": [5.43, 10.96, 7.13], "Zr74": [9.74, 6.87, 8.41], "Zr75": [9.93, 10.6, 4.71], "Zr76": [8.2, 2.96, 8.67], "Zr78": [0.27, 2.07, 2.69], "Zr81": [6.27, 0.02, 3.45], "Zr82": [8.8, -0.35, 1.22], "Zr83": [0.58, 1.48, 6.57], "Zr93": [4.12, 1.05, 7.59], "Zr103": [9.25, 10.84, 8.98], "Zr106": [6.7, 9.13, 10.0], "Ir108": [7.32, 11.05, 6.72]}}, {"charge": "−1", "unpaired_electrons": 0, "carriers": "on or beside the defect", "lowest_of_the_charges_tried_at_fermi_levels": "above 2.46 eV and below 4.15 eV", "formation_energy_in_r2scan_ev": 10.81, "correction_included_in_hse06_ev": 0.08, "bonds_of_the_added_Ir": "O at 2.01, O at 2.02, O at 2.05, O at 2.06, O at 2.12, O at 2.13 Å", "unpaired_electrons_tried_in_either_method": [0, 2, 4], "starts": {"HSE06": 1, "r²SCAN": 17}, "largest_force_ev_per_angstrom": 0.036, "relaxed_positions_of_atoms_that_moved_over_0.15_angstrom": {"O9": [6.59, 7.09, 7.57], "O10": [9.84, 1.02, 10.49], "O12": [7.14, 1.14, 5.08], "O14": [0.35, 9.53, 3.7], "O15": [7.63, 9.61, 8.18], "O16": [8.28, 7.46, 9.92], "O20": [8.29, 10.62, 3.52], "O21": [5.0, 8.97, 8.92], "O22": [7.43, 11.0, 10.43], "O23": [1.33, 7.72, 5.95], "O27": [9.59, 9.66, 10.59], "O28": [7.07, 2.66, 10.27], "O35": [10.51, 11.38, 2.18], "O36": [4.51, 11.52, 4.6], "O42": [0.95, 10.71, 5.99], "O43": [-0.94, 3.66, 2.03], "O48": [7.92, 1.08, 8.06], "O49": [7.11, 3.93, 7.33], "O52": [0.39, 8.45, 1.07], "O53": [8.22, -2.33, 1.63], "O56": [7.28, 0.85, 1.74], "O58": [0.3, 0.38, 8.35], "O61": [8.79, 4.83, 9.59], "O65": [1.63, 2.37, 11.93], "O66": [5.03, 9.98, 0.36], "O68": [6.69, 9.44, 5.42], "Zr74": [9.71, 6.85, 8.4], "Zr75": [9.88, 10.6, 4.81], "Zr76": [8.2, 2.95, 8.68], "Zr78": [0.27, 2.06, 2.7], "Zr81": [6.28, 0.06, 3.44], "Zr82": [8.79, -0.34, 1.19], "Zr103": [9.19, 10.87, 8.93], "Zr106": [6.69, 9.13, 10.01], "Ir108": [7.34, 11.01, 6.7]}}, {"charge": "−2", "unpaired_electrons": 1, "carriers": "on or beside the defect", "formation_energy_in_r2scan_ev": 14.16, "correction_included_in_hse06_ev": 0.24, "bonds_of_the_added_Ir": "O at 1.93, O at 2.00, O at 2.01, O at 2.03 Å", "atoms_with_most_spin": [{"atom": "Ir108", "spin": 0.7}], "other_minima": [{"uncorrected_energy_over_this_in_hse06_ev": 0.14, "unpaired_electrons": 1}], "unpaired_electrons_tried_in_either_method": [1, 3], "starts": {"HSE06": 2, "r²SCAN": 15}, "largest_force_ev_per_angstrom": 0.048, "relaxed_positions_of_atoms_that_moved_over_0.15_angstrom": {"O1": [3.12, 9.61, 2.97], "O5": [4.49, 7.06, 3.42], "O6": [2.9, 10.65, 7.92], "O7": [4.75, 0.61, 9.27], "O9": [7.11, 6.76, 7.73], "O10": [10.0, 0.95, 10.71], "O12": [7.05, 1.19, 4.71], "O13": [9.62, 0.18, 6.45], "O14": [0.6, 9.62, 3.73], "O15": [7.81, 9.24, 8.39], "O16": [8.28, 7.41, 10.12], "O17": [1.87, 2.25, 8.35], "O20": [8.21, 10.55, 3.5], "O21": [5.16, 8.93, 8.96], "O22": [7.55, 10.87, 10.5], "O24": [4.16, 2.71, 0.32], "O27": [9.82, 9.63, 10.76], "O28": [6.98, 2.53, 10.17], "O30": [9.61, 6.46, 6.31], "O34": [0.81, 5.61, 1.23], "O35": [10.43, 11.36, 2.44], "O36": [4.46, 11.37, 4.87], "O38": [1.74, 3.25, 3.52], "O41": [4.69, 7.12, 6.65], "O42": [0.87, 10.73, 5.98], "O43": [-1.02, 3.67, 2.02], "O48": [8.33, 0.86, 8.43], "O49": [7.1, 3.89, 7.36], "O50": [3.4, 6.63, 0.87], "O51": [1.72, 7.2, 3.6], "O53": [8.14, -2.39, 1.52], "O56": [7.17, 0.8, 1.69], "O57": [3.07, 9.23, 5.79], "O58": [0.36, 0.23, 8.38], "O59": [2.12, -0.06, 10.8], "O60": [5.78, 4.98, 1.28], "O61": [8.72, 4.69, 9.72], "O62": [5.01, 2.46, 6.49], "O65": [1.61, 2.39, 11.89], "O66": [5.02, 10.06, 0.39], "O67": [10.99, 5.36, 8.03], "O68": [6.64, 8.8, 5.32], "O69": [5.97, 10.89, 7.07], "O70": [6.07, 7.54, 11.43], "Zr74": [9.52, 6.91, 8.36], "Zr75": [9.98, 10.7, 4.59], "Zr76": [8.21, 2.87, 8.65], "Zr78": [0.25, 2.14, 2.67], "Zr80": [1.72, 5.28, 3.02], "Zr82": [8.76, -0.35, 1.26], "Zr85": [1.51, 10.08, 1.83], "Zr89": [5.55, 5.41, 7.4], "Zr90": [6.99, 5.71, -0.13], "Zr93": [4.47, 0.67, 7.15], "Zr94": [3.59, 10.1, 9.79], "Zr96": [6.24, 8.58, 7.18], "Zr97": [4.44, 8.37, 1.79], "Zr103": [9.34, 10.56, 9.03], "Zr104": [3.27, 7.36, 5.08], "Zr106": [6.76, 9.06, 10.26], "Ir108": [7.63, 11.91, 6.61]}}, {"charge": "−3", "unpaired_electrons": 2, "carriers": "on or beside the defect", "lowest_of_the_charges_tried_at_fermi_levels": "above 4.15 eV", "formation_energy_in_r2scan_ev": 17.42, "correction_included_in_hse06_ev": 0.62, "bonds_of_the_added_Ir": "O at 2.02, O at 2.02, O at 2.11, O at 2.28 Å", "atoms_with_most_spin": [{"atom": "Ir108", "spin": 1.36}, {"atom": "O13", "spin": 0.15, "from_the_added_atom_angstrom": 2.1, "bonds": "Zr at 2.09, Ir at 2.11, Zr at 2.34, Zr at 2.35 Å"}, {"atom": "O69", "spin": 0.13, "from_the_added_atom_angstrom": 2.3, "bonds": "Zr at 1.92, Zr at 2.10, Ir at 2.28 Å"}], "unpaired_electrons_tried_in_either_method": [0, 2, 4], "starts": {"HSE06": 1, "r²SCAN": 16}, "largest_force_ev_per_angstrom": 0.039, "relaxed_positions_of_atoms_that_moved_over_0.15_angstrom": {"O1": [3.12, 9.61, 2.99], "O5": [4.49, 7.05, 3.43], "O6": [2.98, 10.63, 7.92], "O7": [4.85, 0.57, 9.26], "O9": [7.11, 6.74, 7.79], "O10": [10.02, 0.97, 10.75], "O11": [7.09, 6.37, 3.52], "O12": [7.05, 1.27, 4.69], "O13": [9.67, -0.1, 6.61], "O14": [0.57, 9.6, 3.76], "O15": [7.84, 9.21, 8.41], "O16": [8.28, 7.4, 10.15], "O17": [1.86, 2.24, 8.36], "O20": [8.21, 10.54, 3.55], "O21": [5.18, 8.87, 9.03], "O22": [7.54, 10.9, 10.49], "O24": [4.12, 2.71, 0.31], "O25": [3.55, 4.5, 7.4], "O27": [9.79, 9.62, 10.72], "O28": [6.98, 2.56, 10.17], "O34": [0.81, 5.61, 1.24], "O35": [10.44, 11.34, 2.45], "O36": [4.49, 11.37, 4.88], "O41": [4.66, 7.12, 6.69], "O42": [0.93, 10.71, 6.0], "O43": [-1.01, 3.65, 2.03], "O45": [3.08, 5.27, 4.68], "O48": [8.38, 0.92, 8.45], "O49": [7.08, 3.97, 7.37], "O50": [3.41, 6.63, 0.88], "O51": [1.73, 7.19, 3.6], "O53": [8.14, -2.37, 1.51], "O56": [7.21, 0.81, 1.69], "O57": [3.1, 9.21, 5.79], "O58": [0.42, 0.19, 8.42], "O59": [2.16, -0.05, 10.83], "O60": [5.77, 4.96, 1.27], "O61": [8.73, 4.71, 9.7], "O62": [5.01, 2.44, 6.48], "O65": [1.6, 2.38, 11.93], "O66": [5.04, 10.05, 0.42], "O67": [10.99, 5.35, 8.04], "O68": [6.62, 8.58, 5.31], "O69": [5.98, 10.65, 7.03], "O70": [6.1, 7.54, 11.46], "Zr74": [9.51, 6.9, 8.36], "Zr75": [9.95, 10.66, 4.69], "Zr76": [8.19, 2.89, 8.62], "Zr78": [0.25, 2.11, 2.71], "Zr80": [1.71, 5.27, 3.04], "Zr82": [8.8, -0.34, 1.24], "Zr85": [1.51, 10.08, 1.85], "Zr89": [5.54, 5.41, 7.42], "Zr90": [6.99, 5.7, -0.13], "Zr93": [4.61, 0.58, 7.11], "Zr94": [3.63, 10.08, 9.81], "Zr96": [6.24, 8.57, 7.19], "Zr97": [4.46, 8.38, 1.81], "Zr103": [9.34, 10.56, 8.94], "Zr104": [3.28, 7.34, 5.09], "Zr106": [6.8, 9.06, 10.29], "Ir108": [7.67, 12.12, 6.59]}}]}